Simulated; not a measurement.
{"material": "amorphous Si₈₅Al₁₅ oxynitride with 50% N", "nominal_atomic_percent": {"Al": 5.91, "N": 30.31, "O": 30.31, "Si": 33.46}, "how_its_cells_were_made": "The learned potential PET-MAD-S 1.6 cooled 6 melts of about 100 atoms (starting temperature 3700 to 4300 K) at 81 to 95 K/ps, with its pressure corrected to DFT's, to 45% of their starting temperature, and then to 300 K in a few ps. VASP, in r²SCAN+rVV10 without spin, then relaxed each glass's atoms and volume at 0 K. Springs kept the hot anions from pairing. So fast a quench leaves more disorder than a real glass has, and the composition may really crystallise or unmix.", "cells": 6, "density": {"method": "The volume that VASP's r²SCAN+rVV10 gave after the learned potential's quench.", "known_error": "It was 4% from the measured density (root mean square) in 45 oxide glasses and dense films.", "g_per_cm3": 2.81}, "thermal_conductivity": {"method": "Calculated by the harmonic theory of Allen and Feldman, in r²SCAN+rVV10 without spin, by our plane-wave PAW DFT code. That relaxed each cell's atoms again at its volume, to 0.003 eV/Å, and found its force constants by perturbation theory, at 500 eV and Γ. They were interpolated to 4×4×4 wavevectors, with the long-ranged forces of the Born charges. A mode's diffusivity sums its couplings to the others by the heat flux, and we gave that sum's delta function a Gaussian's standard deviation of 1.7 to 1.8 meV, which is four spacings of the lower half of the modes. The modes have Bose–Einstein statistics, and the structure is frozen at every temperature. Anharmonicity, the long free paths of sound waves, any electrons' heat and a film's interfaces are left out.", "known_error": "It usually reads low, and it failed its check on films. For about 55 bulk oxide glasses at room temperature, it gave a median 0.8 of the measured value, and 0.65 to 1.1 for eight in ten. About a quarter of those were measured as diffusivities, which we multiplied by our own heat capacities. For 19 oxide and nitride films the median was 0.8 too, but that range was 0.5 to 1.6, and it predicted the changes between one laboratory's films no better than assuming none. In–Zn and In–Ga–Zn oxides read 0.45 to 0.75, and no oxide of Hf or Zr could be checked. Other temperatures are nearly unchecked, and the cold values can be much lower still, as Si₃N₄'s was at 100 K.", "numerical_tests": "In tests on three to fourteen oxide cells each, other k-points, a higher cutoff or HSE06 moved the value at 300 K by under 2%. Twice the atoms moved Al₂O₃'s by 2%, and SiO₂'s by −1 ± 8%. VASP's force constants, with our own sum, agreed within 3% in two cells.", "cautions": ["Some of these results are doubtful; see the notes after them."], "at_300_k_w_per_m_k": 1.19, "its_standard_error_over_the_cells": 0.03, "by_cell_at_300_k_w_per_m_k": {"1": 1.11, "2": 1.28, "3": 1.22, "4": 1.08, "5": 1.26, "6": 1.18}, "thermal_diffusivity_at_300_k_mm2_per_s": 0.592, "by_temperature_w_per_m_k": {"100 K": 0.464, "150 K": 0.727, "200 K": 0.926, "250 K": 1.08, "300 K": 1.19, "400 K": 1.34, "500 K": 1.44, "600 K": 1.5}, "notes_on_the_results": {"cautions": ["In cells 1, 2 and 4, halving or doubling the Gaussian changes the value at 100 K by 11 to 13%."]}}, "minimum_thermal_conductivity": {"method": "Cahill and Pohl's formula, for comparison, with the speeds of sound from Voigt's averages of VASP's r²SCAN+rVV10 elastic constants. For those a learned potential proposed how the ions follow a strain.", "known_error": "For about 75 oxides and nitrides, the value at 300 K was a median 1.0 times the measured one, and 0.7 to 1.6 for eight in ten. Such cells' Young's moduli average about a fifth under the measured ones, so the speeds are probably a tenth low.", "longitudinal_and_transverse_speeds_km_per_s": [8.39, 4.86], "at_300_k_w_per_m_k": 1.4, "at_high_temperature_w_per_m_k": 1.9}, "thermodynamics": {"method": "Our harmonic sums over the same r²SCAN+rVV10 modes of our DFT code, at constant volume.", "known_error": "They weren't checked against measurements. They leave out anharmonicity, expansion, the glass transition and the configurational entropy.", "heat_capacity_j_per_g_k": {"100 K": 0.198, "150 K": 0.353, "200 K": 0.493, "250 K": 0.613, "300 K": 0.714, "400 K": 0.867, "500 K": 0.968, "600 K": 1.04}, "vibrational_entropy_at_300_k_j_per_k_and_mole_of_atoms": 11.5, "zero_point_energy_mev_per_atom": 107.0}, "vibrations": {"method": "Our sums over the same harmonic r²SCAN+rVV10 modes and Allen–Feldman diffusivities of our DFT code, with the cells pooled. A participation ratio is 1 where all atoms share a mode's energy equally.", "known_error": "They weren't checked against measurements. In four cells of various glasses, VASP's wavenumbers agreed within about 5 cm⁻¹ (root mean square). So small a cell describes the lowest band poorly, and overstates a localised mode's participation ratio.", "columns": ["per cent of the modes", "their mean diffusivity in mm²/s", "per cent of the conductivity at 300 K", "their mean participation ratio at Γ", "per cent of the infrared intensity at Γ, by the Born charges of every cell"], "by_wavenumber_per_cm": {"0 to 100": [1.9, 1.615, 8.8, 0.28, 0.1], "100 to 200": [9.0, 0.859, 21.7, 0.48, 0.5], "200 to 300": [12.8, 0.686, 22.8, 0.45, 1.6], "300 to 400": [13.7, 0.607, 19.4, 0.49, 4.1], "400 to 500": [11.4, 0.49, 11.3, 0.47, 7.4], "500 to 600": [8.2, 0.442, 6.2, 0.42, 5.5], "600 to 700": [7.9, 0.363, 4.0, 0.36, 6.7], "700 to 800": [8.1, 0.254, 2.3, 0.31, 11.5], "800 to 900": [7.5, 0.203, 1.3, 0.22, 20.6], "900 to 1000": [6.8, 0.205, 0.9, 0.18, 18.3], "1000 to 1100": [6.8, 0.247, 0.8, 0.19, 14.5], "1100 to 1200": [4.7, 0.278, 0.5, 0.14, 7.1], "1200 to 1300": [1.3, 0.112, 0.0, 0.05, 1.9], "1300 to 1400": [0.1, 0.147, 0.0, 0.02, 0.3]}}, "dielectric_response": {"method": "Perturbation theory in r²SCAN+rVV10 by our DFT code, on a shifted 2×2×2 mesh, with the ions' part from the harmonic modes at Γ. One soft mode can dominate that part in a cell, so these are medians over every cell.", "known_error": "These weren't themselves checked against measurements. In 356 oxide cells both constants were a median 2% above those of a method in VASP, whose static constant erred by about 25% against measured oxides. That one was 1.6 to 1.8 times too high for five of nine films with much La or Zr, and only 0.4 to 0.6 of the four highest measured constants, those of Nb₂O₅, SrTa₂O₆, LaLuO₃ and a bismuth borate.", "electronic_dielectric_constant": 3.22, "static_dielectric_constant": 6.9, "mean_born_charges_e": {"Al": 2.83, "N": -2.23, "O": -1.91, "Si": 3.23}}, "run_times": ["r²SCAN+rVV10 relaxation, perturbation theory with a field and Allen–Feldman sums in our DFT code, 6 runs (99 to 102 atoms): 333 to 409 s each on 16 vCPUs (AMD EPYC)."]}